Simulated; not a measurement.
{"formula": "C4H6S3", "space_group": "P2_1/c", "property": "electric field gradients and quadrupole couplings", "method": {"name": "r²SCAN+rVV10", "program": "dft", "known_error": "In our tests on 74 crystals, 83 quadrupole couplings of various elements lay typically 10% from the measured ones, and within 25% four times in five, though small ones can be far off."}, "notes": ["The gradients are for atoms at rest. Vzz is the tensor's principal value of largest size. A coupling is the size of eQVzz/h, for the isotope's tabulated quadrupole moment Q (Stone, IAEA, INDC(NDS)-0833, 2021). A site's number counts its element's sites in the structure's order.", "Our tests had no ²H. Where water or a CH₃, NH₃ or NH₄ group turns, a measured coupling is an average, and can be far smaller.", "The remaining notes are on the crystal's structure and ground state.", "In a crystal of molecules, the gap in r²SCAN+rVV10 was typically 35 to 45% narrower than by G₀W₀ in our tests."], "caution": "Some of these results are doubtful; see the notes after them.", "values": {"sites": {"C1": {"Vzz_1e21_V_per_m2": 2.95, "asymmetry": 0.2}, "C2": {"Vzz_1e21_V_per_m2": -1.1, "asymmetry": 0.63}, "C3": {"Vzz_1e21_V_per_m2": 2.96, "asymmetry": 0.25}, "C4": {"Vzz_1e21_V_per_m2": 2.53, "asymmetry": 0.59}, "H1": {"Vzz_1e21_V_per_m2": 2.71, "asymmetry": 0.05, "isotope": "2H", "quadrupole_coupling_size_MHz": 0.187, "highest_NQR_line_MHz": 0.143}, "H2": {"Vzz_1e21_V_per_m2": 2.65, "asymmetry": 0.03, "isotope": "2H", "quadrupole_coupling_size_MHz": 0.183, "highest_NQR_line_MHz": 0.138}, "H3": {"Vzz_1e21_V_per_m2": 2.69, "asymmetry": 0.04, "isotope": "2H", "quadrupole_coupling_size_MHz": 0.186, "highest_NQR_line_MHz": 0.141}, "H4": {"Vzz_1e21_V_per_m2": 2.73, "asymmetry": 0.02, "isotope": "2H", "quadrupole_coupling_size_MHz": 0.188, "highest_NQR_line_MHz": 0.142}, "H5": {"Vzz_1e21_V_per_m2": 2.65, "asymmetry": 0.04, "isotope": "2H", "quadrupole_coupling_size_MHz": 0.183, "highest_NQR_line_MHz": 0.14}, "H6": {"Vzz_1e21_V_per_m2": 2.7, "asymmetry": 0.03, "isotope": "2H", "quadrupole_coupling_size_MHz": 0.187, "highest_NQR_line_MHz": 0.142}, "S1": {"Vzz_1e21_V_per_m2": 18.3, "asymmetry": 0.94, "Vzz_axis": "at 29° to its shortest bond (to C)", "isotope": "33S", "quadrupole_coupling_size_MHz": 30.7, "highest_NQR_line_MHz": 17.5}, "S2": {"Vzz_1e21_V_per_m2": 18.4, "asymmetry": 0.91, "Vzz_axis": "at 28° to its shortest bond (to C)", "isotope": "33S", "quadrupole_coupling_size_MHz": 30.9, "highest_NQR_line_MHz": 17.5}, "S3": {"Vzz_1e21_V_per_m2": 18.4, "asymmetry": 0.94, "Vzz_axis": "towards a neighbouring C", "isotope": "33S", "quadrupole_coupling_size_MHz": 30.9, "highest_NQR_line_MHz": 17.6}}}, "structure": {"cell": {"a": 5.894, "b": 10.232, "c": 11.877, "beta": 120.34}, "sites": [["C", "4e", 0.0033, 0.0209, 0.2988], ["C", "4e", 0.1672, 0.0632, 0.24], ["C", "4e", 0.2102, 0.545, 0.6662], ["C", "4e", 0.3665, 0.6937, 0.8975], ["H", "4e", 0.0326, 0.6024, 0.1529], ["H", "4e", 0.0248, 0.5885, 0.5921], ["H", "4e", 0.0611, 0.1418, 0.1705], ["H", "4e", 0.1865, 0.0185, 0.7754], ["H", "4e", 0.314, 0.5086, 0.6181], ["H", "4e", 0.3543, 0.1041, 0.315], ["S", "4e", 0.1609, 0.6007, 0.9281], ["S", "4e", 0.4202, 0.6766, 0.769], ["S", "4e", 0.4673, 0.1869, -0.0034]], "relaxed_in": "r²SCAN+rVV10", "starting_structure": "a measured one from the Crystallography Open Database"}, "ground_state": {"method": "r²SCAN+rVV10", "program": "dft", "energy_above_hull_meV_per_atom": 113, "magnetic_order": "none"}, "notes_on_the_results": {"notes": ["By Löwdin's projections, S1's p orbital along the axis of Vzz holds 0.94 electrons, and the two across it 1.54 each on average; S2's p orbital along the axis of Vzz holds 0.93 electrons, and the two across it 1.53 each on average; S3's p orbital along the axis of Vzz holds 1.06 electrons, and the two across it 1.67 each on average. These counts move charge from anions to cations, so they compare only between sites with like neighbours, and to about 0.03 electron. In our tests such counts followed large changes of a gradient, but not always those of about 10%.", "Where the asymmetry is near 1, Vzz's sign and axis say little."]}, "run_times": {"this_property": ["r²SCAN+rVV10 single point with electric field gradients (52 atoms, 72 k-points): 12 s on 16 vCPUs (AMD EPYC).", "r²SCAN+rVV10 single point (52 atoms, 72 k-points): 44 s on 16 vCPUs (Intel Xeon).", "Together these used 15 vCPU-minutes."]}}